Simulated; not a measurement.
{"formula": "V3As", "space_group": "Pm-3n", "property": "pair of antisites", "of": {"defect": "As and V on each other's sites", "charge": 0}, "method": {"name": "r²SCAN supercell, relaxed in a fixed cell", "program": "dft", "known_error": "It wasn't checked against measurement; in our tests larger cells changed it by up to 0.52 eV, and may change it by more where the two atoms aren't neighbours or leave their sites."}, "notes": ["Two nearby atoms of unlike elements, from among As and V, were exchanged in a supercell of 64 atoms that repeats every 9.4 Å, and all atoms were relaxed in the fixed cell."], "structure": {"cell": {"a": 4.704}, "sites": [["V", "6c", 0.25, 0, 0.5], ["As", "2a", 0, 0, 0]], "relaxed_in": "r²SCAN", "starting_structure": "a calculated one from the Materials Project"}, "values": {"energy_to_exchange_two_nearby_atoms_eV": 3.03}, "ground_state": {"method": "r²SCAN", "program": "dft", "energy_above_hull_meV_per_atom": 0, "magnetic_order": "none"}, "notes_on_the_results": {"notes": ["The pair is As–V (2.63 Å), whose exchange takes 3.03 eV.", "The mean distance to the atoms that were nearest to each site goes from 2.63 to 2.61 Å with V on As's site (11 V and 1 As, which end at 2.39 to 2.79 Å) and from 2.54 to 2.65 Å with As on V's site (3 V and 3 As, which end at 2.37 to 3.07 Å). Those atoms are each site's nearest before the swap, and needn't be so afterwards.", "A learned potential (PET-OMat) gave DFT its first guess, and found no other low minimum by pushing the atoms around this pair, leaving aside any in which it goes back."]}, "run_times": {"this_property": ["The learned potential PET-OMat, relaxations of a supercell with an antisite pair (64 atoms, 1 defect position): 24 s on 16 vCPUs (Intel Xeon).", "r²SCAN relaxation in a fixed cell, 2 runs (64 atoms, 3×3×3 k-mesh): 69 s (5 steps) and 72 s (4 steps) on 16 vCPUs (AMD EPYC).", "r²SCAN single point, 3 runs (64 atoms): from 2.2 min (3×3×3 k-mesh, spin-polarised) to 4.1 min (256 k-points) on 16 vCPUs (AMD EPYC), summing to 8.6 min.", "r²SCAN single point, 2 runs (8 atoms): 6 s (6×6×6 k-mesh) and 11 s (2,048 k-points) on 4 vCPUs (AMD EPYC).", "Together these used 3.1 vCPU-hours.", "Its runs, timed or not, include those on the perfect crystal."]}}